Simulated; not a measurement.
{"formula": "Y2Ni15Ru2", "space_group": "R-3m", "property": "magnetic ground state among collinear orders", "method": {"name": "r²SCAN", "program": "dft", "known_error": "On metals of V to Ni other than oxides and halides in our tests, it told rightly whether a magnet has a net moment or is an antiferromagnet in 82 of 96, made strong magnets' net moments 14% too large on average, and gave moments to 13 of 22 that have no magnetic order. Its competing phases and elements may have used any of our builds. Put on one zero, their energies agreed within 0.13 meV per atom in nine of ten, but about one magnetic run in fifty ended in another state."}, "notes": ["The moments are spins alone, and a site's is that within a sphere whose radius is about 0.4 of its atom's shortest bond.", "A label such as Ni1 counts that element's sites, in the structure's order.", "Moments that are too large can reverse the polarisation's sign, as they do in iron.", "In our tests r²SCAN made most magnetic metals' net moments too large, a few by over half. A weak moment can be several times too large, and even a large one may not be real."], "caution": "Some of these results are doubtful; see the notes after them.", "structure": {"cell": {"a": 8.276, "c": 12.114}, "sites": [["Y", "6c", 0, 0, 0.3438], ["Ni", "9d", 0.5, 0, 0.5], ["Ni", "18f", 0.298, 0, 0], ["Ni", "18h", 0.1663, 0.8337, 0.4899], ["Ru", "6c", 0, 0, 0.0985]], "relaxed_in": "r²SCAN", "starting_structure": "a calculated one from the Alexandria database"}, "values": {"magnetic_order": "ferromagnetic", "kind_of_order_is_decided_in_this_method": true, "net_moment_μB_per_formula_unit": 10.57, "magnetisation_T": 0.51, "site_moments_μB": {"Y": -0.08, "Ni1": 0.62, "Ni2": 0.65, "Ni3": 0.67, "Ru": 1.01}, "spin_polarisation_at_fermi_level_percent": -58, "list_of_orders": [{"order": "parallel spins", "energy_meV_per_magnetic_atom": 0}, {"order": "no moments", "energy_meV_per_magnetic_atom": 56}]}, "ground_state": {"method": "r²SCAN", "program": "dft", "energy_above_hull_meV_per_atom": 33}, "notes_on_the_results": {"notes": ["By their coarse meshes of k-points, the list's energies can be several meV off.", "The polarisation is averaged over about 0.1 eV, and is negative since it favours the minority spin.", "This is the lowest state found from ten collinear starts. The list's distances and energies, per Ni or Ru atom, are from rougher runs with fewer k-points, on the structure relaxed from parallel spins. With the two compared states relaxed and with the full k-points, the best other state lies 51 meV per Ni or Ru atom higher.", "The ground state leaves out spin–orbit coupling, which is strong on Ru, and can change or remove the moments, and with them the order and any gap."]}}